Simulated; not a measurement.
{"film": "amorphous In–W oxide (In:W = 14:1)", "defect": "a proton", "series": "Protons in whole cells of amorphous oxides, from film to film", "method": "Plane-wave PAW DFT in our DFT code, at the one k-point (¼, ¼, ¼) and at the film's own fixed lattice. r²SCAN found the structures, with the middle of a smooth cutoff at 330 eV in the searches and then at 540 eV. HSE06, DD-PBE0 and HISS are single points at those structures, at 510 eV. DD-PBE0 has 1/ε∞ = 0.24 of exact exchange, by the film's calculated ε∞, and HISS is a double range-separated hybrid. An even number of electrons was relaxed without spin, and then tested for a lower magnetic state in r²SCAN, but in the hybrids' single points only where W has about a fifth or more of r²SCAN's highest filled level. \"HSE06, relaxed\" has each structure converged again in HSE06. The search alone was at the k-point (½, ½, ½). A site is named by the metals about its O in the perfect film. The proton was relaxed from three starts on every O, and from more on the lower ones, with no anneal of the film. The hydride was relaxed in holes throughout the cell, and again about the lowest. No search was made for single electrons on one or two W ions, which r²SCAN may not hold. A minimum or a hop wasn't kept if its atoms that move over 0.5 Å are 20 or more, and form a chain across the cell, and so join their own images. A glass can relax for good when it's disturbed. So at low or limiting minima the defect was undone and the film relaxed, and any gain of over 0.05 eV was added back there, and at each minimum that is nearer to that film than to the first. That test can miss a gain, so a low site may still owe some of its depth to one. It can also find a gain that a form hadn't taken, which puts that form too high. At −1, H was also searched throughout the cell as a hydroxyl beside two electrons that metals trap, mostly by drawing two metals together as the O between them made way, or by making room for a lone pair on any Sn, Sb or Ge. That search was at (¼, ¼, ¼), and passed over any form whose undoing left the glass itself lower. Each such form has its own correction for images. It had no hops, so how fast it arises is unknown. The table's energies are r²SCAN single points at 540 eV on the search's structures. An O's lowest minimum may also be one that the search for hops came upon, and the low sites were searched hardest. The cell's lowest were relaxed again at 540 eV. A formation energy has the Fermi level at the same method's conduction edge, with the atoms at rest, counts O from ½O₂ and H from ½H₂, and has Kumagai and Oba's correction for a charge's images, as the mean over the cell's converged structures at that charge. The level is the Fermi level at which the lowest forms that were found at the two charges tie, wherever they lie in the cell. It's counted from that edge, so one in the gap is negative. Lengths, charges and harmonic wavenumbers are r²SCAN's. A metal counts as bonded to O and to H within 2.65 and 2.45 Å for In and 2.55 and 2.25 Å for W. A bond to O is broken or made if it passes that by 0.15 Å on both sides.", "film's_making": "The film is modelled by 6 cubic and periodic cells of 156 atoms, with no surface and no hydrogen of their own. They're fully oxidised (In at +3, W at +6), so no cation dopes them, and they have no carriers. A learned potential cooled each from a melt, at 30 K/ps from 1,900 to 700 K, at no pressure. Its cations began mixed at random, and cells so small can't show whether they would separate. 1 more of this film's cells was dropped for beginning to crystallise. r²SCAN relaxed the cells to zero pressure, though a cube keeps a shear stress, mostly of 1 to 2 GPa, and aged them: it put a vacancy (neutral, and +2) or a proton at each O, or a hydride beside each metal atom, relaxed, undid that and relaxed again, and kept forms that were over 0.04 eV lower with no O–O or metal–metal bond. A wider search can still find lower ones. A sputtered or ALD film isn't made so, and its structure may differ.", "known_errors": "The following tests are of the same methods in amorphous In–Ga–Zn oxides, and not in this film. In six cells of different compositions, r²SCAN's search for the proton went on with more starts at every O and about 70% more hops, which lowered the lowest site in one, by 0.06 eV. An anneal by a learned potential, of 32 ps at up to 900 K, then led to a deeper site in two, by 0.12 and 0.18 eV (9 and 15% of the long-range barrier), or in all six, by up to 0.5, if changes that span the cell count. None of those cells was of lowered density. Some of a site's depth in a hybrid may be a gain of the film's that r²SCAN lacks. The remaining tests were of defects at single sites in such films. Forms in five compositions were relaxed again in cells eight times as large, in r²SCAN at the lower cutoff and with no new search. Some bare vacancies then gave their electrons to the band, and fell by 0.4 to 1.5 eV (30% of r²SCAN's gap or more), so the small cell can hold forms that a film wouldn't. They were all three neutral ones whose filled level lay within 0.3 eV of the conduction edge, three of 13 from there to 0.7, and seven of nine at +1 within 0.6, but none of 13 deeper forms. With electrons kept at the defect, 39 levels moved by 0.05 eV (root mean square; 4% of that gap), and 81 formation energies by 0.06, but 20 others, in which more than five atoms move over 0.5 Å, by 0.18 (15%). At the same structures, 16 r²SCAN levels differed in VASP by 0.04 eV, and 40 formation energies by 0.07 (root mean squares; 3 and 5% of the gap). From each method's conduction edge, 29 levels lay on average 0.57 eV higher in r²SCAN than in the RPA with G₀W₀'s edge, and 0.40 higher in HSE06 (19 and 14% of G₀W₀'s gap). DD-PBE0's and HISS's differed from the RPA's by 2 and 5% of it (root mean squares), though their gaps are 17% wider. Those tests were made before the hydroxyl was searched at −1. With about twice the starts its energy stayed within 0.05 eV at 17 of 24 sites, fell at six, by up to 0.3 eV (about 25% of r²SCAN's gap), and rose at one, by 0.4. A site then also starts from the whole cell's other minima, which lowered about one in eight, by a median of 0.3 eV and up to 1.2. Others may be missed by as much. In cells eight times as large, 20 forms with two electrons trapped beside one H were relaxed again too. Five of the nine whose filled level lay over r²SCAN's conduction edge or within 0.3 eV of it gave them to the band, but none of 11 deeper ones. With their electrons kept, their levels moved by 0.05 eV (root mean square; 3% of r²SCAN's gap). With the hydroxyl, 13 r²SCAN levels differed in VASP by 0.02 eV (2% of the gap), and 11 lay on average 0.57 eV over the RPA's, HSE06's 0.36 over, DD-PBE0's 0.04 under and HISS's 0.06 over (19, 12, 1 and 2% of G₀W₀'s gap). The correction for images puts its whole charge at the H, which by a model of two point charges lowers its level by about 0.02 eV.", "lab_check": "Nothing that this method gives for defects in this film has been checked against measurements. Against six measured amorphous oxides with Sn or Mg, HSE06's gaps were on average 31% too narrow, and HISS's and DD-PBE0's 12 and 15% off (root mean squares). What follows is of the same method in oxides of In, Ga and Zn alone. We found no measured thermodynamic level or formation energy of this defect in an amorphous film, so those and their trends with composition are unchecked. r²SCAN and HSE06 make H a shallow donor in crystalline ZnO, In₂O₃ and β-Ga₂O₃, as H or muonium is observed to be, while DD-PBE0 and HISS put its (+1/−1) level 0.3 eV under β-Ga₂O₃'s conduction edge. In dense amorphous InGaZnO₄ each method makes the lowest H⁺ stabler than the lowest H⁻ up to the conduction edge, in all eight cells, and in HSE06 no neutral atom was stable at any of 58 sites, as measured carriers and muons imply. A hydroxyl beside two trapped electrons, which was searched after that check, is stabler than the cell's lowest H⁺ at the edge in one of them in DD-PBE0 and HISS, and in none in r²SCAN or HSE06. With no bar set, H⁻'s filled level there (at the 50 or so sites where it stood out from the valence band) was on average 27% shallower in HSE06 than a measured state that grows with H but may be OH's, and 3 to 6% deeper in HISS and DD-PBE0. Five of hydrogen's harmonic wavenumbers in crystalline ZnO and In₂O₃ were 5.3% from measured ones in r²SCAN (root mean square, with the stretches' anharmonicity taken out), which just misses our bar of 5%. HSE06's gap of amorphous InGaZnO₄ is 21% under measured ones, and DD-PBE0's and HISS's are 8 to 9% over.", "cell": {"name": "cell 4", "atoms": "In56 W4 O96", "side_Å": 12.7, "film's_density_g/cm³": 7.04, "defects_per_cm³": "5e+20"}, "table_in_r²SCAN": {"columns": "the O and its metals; and at its lowest minimum, H's distances to that O and to the next in Å, the furthest move of an atom of the film in Å, and the energy. Energies are in eV, over the table's lowest.", "rows": ["60 In4 0.995 1.64 1.3 0.97", "61 In2W 0.978 1.85 0.2 1.01", "62 In4 0.994 1.71 0.7 1.59", "63 In3 1.009 1.67 0.3 0.75", "64 In3 0.999 1.66 1.2 0.67", "65 In4 0.992 1.74 1.0 0.44", "66 In4 1.031 1.58 0.4 1.15", "67 In4 1.004 1.61 0.6 1.02", "68 In4 0.987 1.92 1.4 0.64", "69 In3W 1.032 1.52 1.0 1.20", "70 In3 1.029 1.51 1.2 0.55", "71 InW 1.019 1.62 0.6 0.81", "72 In3 1.032 1.56 0.5 0.52", "73 In3 1.036 1.53 1.1 0.72", "74 In4 0.987 1.89 0.9 1.19", "75 In2W 0.977 2.22 0.4 1.33", "76 In4 0.977 2.04 0.8 1.09", "77 InW2 0.968 2.27 0.4 1.47", "78 In3 1.034 1.48 0.2 0.96", "79 In3 0.976 2.37 1.0 0.80", "80 In3 1.009 1.63 0.5 0.37", "81 In3 0.997 1.70 0.3 0.70", "82 In4 1.020 1.56 0.6 1.23", "83 In3 0.996 1.83 0.2 0.46", "84 In4 0.998 1.61 0.4 1.22", "85 In4 0.989 1.84 0.5 1.16", "86 In4 0.995 1.75 0.5 1.60", "87 In3 1.010 1.57 0.3 0.50", "88 In3 0.985 1.87 0.3 1.07", "89 In4 0.995 1.63 0.5 1.18", "90 In3W 0.977 1.93 0.5 1.05", "91 In3 1.002 1.60 0.4 0.87", "92 In4 1.029 1.52 0.8 0.74", "93 In4 1.032 1.55 0.6 1.03", "94 In4 0.989 1.65 0.8 1.15", "95 In3 0.981 1.96 0.3 0.44", "96 In4 0.968 2.42 1.2 1.09", "97 InW 0.970 2.07 0.4 0.92", "98 In5 0.980 1.67 0.4 1.41", "99 In4 0.983 1.78 0.3 1.67", "100 In4 0.997 1.82 0.7 0.46", "101 In2W 1.000 1.85 0.5 1.40", "102 In4 0.984 1.70 0.5 0.78", "103 In3W 0.977 2.01 0.4 1.06", "104 In4 0.991 1.80 0.6 0.76", "105 In3 0.979 1.96 0.7 0.00", "106 In2W 0.988 2.14 0.6 1.93", "107 In4 1.031 1.50 0.5 0.99", "108 In3 0.990 1.83 0.2 1.11", "109 In3 0.970 2.35 0.6 0.60", "110 In4 0.976 2.10 0.7 0.93", "111 In3W 1.027 1.55 0.7 1.96", "112 In3 0.973 2.05 0.3 0.74", "113 In2W 0.972 2.01 0.2 1.37", "114 In4 1.016 1.56 0.5 1.05", "115 In3 0.971 2.01 0.3 0.50", "116 In3 0.972 2.12 1.0 0.77", "117 In4 1.016 1.54 0.5 1.44", "118 InW 0.996 1.75 0.3 1.24", "119 In4 0.975 2.29 1.0 0.85", "120 In4 0.978 2.19 0.8 0.86", "121 In3 0.977 2.03 0.7 0.73", "122 In4 0.997 1.63 0.5 1.03", "123 In3 0.990 1.71 0.5 0.97", "124 In4 0.976 2.07 0.9 0.86", "125 In2W 0.972 2.12 0.3 1.66", "126 In2W 1.058 1.43 0.3 0.62", "127 In3 0.979 1.92 0.7 0.39", "128 In3 0.967 2.03 0.3 0.49", "129 In4 0.978 1.93 0.8 1.00", "130 In5 1.023 1.63 0.3 1.05", "131 In3 0.967 2.34 0.2 1.26", "132 In4 1.022 1.57 0.3 1.51", "133 In4 0.969 2.21 0.8 1.12", "134 In2W 0.997 1.67 0.3 1.14", "135 In2W 1.018 1.53 0.3 1.30", "136 In4 0.968 2.23 0.6 1.22", "137 In4 1.003 1.65 1.0 1.49", "138 In3W 1.042 1.45 0.4 2.20", "139 In4 0.984 1.95 0.3 1.69", "140 In3 0.977 2.06 0.2 0.43", "141 In4 1.013 1.55 0.8 1.25", "142 In3 1.000 1.75 0.5 0.96", "143 In4 0.983 1.72 0.5 1.56", "144 In4 1.000 1.61 1.3 0.55", "145 In2W 0.974 2.23 0.7 0.92", "146 In3 0.968 2.57 1.1 0.93", "147 In4 0.994 1.83 0.6 1.15", "148 In4 1.059 1.49 0.4 1.21", "149 In3 0.988 1.80 1.2 0.56", "150 In4 0.969 2.21 0.6 1.21", "151 In2W 1.019 1.54 1.2 0.66", "152 In2W 1.004 1.53 0.3 0.61", "153 In4 0.969 2.47 1.3 0.79", "154 In2W 0.969 2.10 0.3 1.18", "155 In2W 0.969 2.37 0.3 1.20"], "mean_eV": 1.0, "standard_deviation_eV": 0.39, "mean_by_metals_eV": {"In3": "0.68 at 29 sites", "InW": "0.99 at 3 sites", "In4": "1.09 at 42 sites", "In2W": "1.17 at 14 sites", "In3W": "1.49 at 5 sites"}}, "cell's_gap_eV": {"r²SCAN": 1.31, "HSE06": 2.3, "DD-PBE0": 2.9, "HISS": 3.25, "HSE06, relaxed": 2.4}, "lowest_at_charge_+1": [{"site": "O 105 (In3)", "its_metals_in_the_perfect_film_(and_how_many_O_each_has)": "In at 2.07 Å (6 O), In at 2.13 Å (5 O), In at 2.15 Å (4 O)", "hydrogen_is": "a hydroxyl", "hydrogen": [{"nearest_O_Å": 0.979, "next_O_Å": 1.96, "between_those_O_Å": 2.91, "nearest_O's_metals": "In at 2.13 Å (6 O), In at 2.20 Å (5 O)", "Bader_charge_e": 0.59}], "H's_wavenumbers_cm⁻¹": [3484, 1062, 767], "film's_change": {"furthest_move": "In by 0.74 Å", "move_over_0.5_Å": "1 In", "bonds_broken": "1 In–O", "bonds_made": "1 In–O"}, "atoms_within_3.5_Å_xyz": "H 0.00 0.00 0.00; O 0.23 -0.19 0.93; O 0.09 0.73 -1.82; In 1.48 -1.91 0.84; In 0.62 1.80 1.79; O 2.22 -1.19 -1.14; In 2.14 1.01 -1.56; O -0.81 2.71 0.69; In -1.10 2.39 -1.42; O 2.15 2.15 0.19; O -0.01 -3.12 -0.26", "formation_energy_eV": {"r²SCAN": -1.62, "HSE06": -1.49, "DD-PBE0": -1.21, "HISS": -1.19, "HSE06, relaxed": -1.45}}, {"site": "O 105 (In3)", "its_metals_in_the_perfect_film_(and_how_many_O_each_has)": "In at 2.07 Å (6 O), In at 2.13 Å (5 O), In at 2.15 Å (4 O)", "hydrogen_is": "a hydroxyl", "hydrogen": [{"nearest_O_Å": 0.967, "next_O_Å": 2.42, "between_those_O_Å": 2.87, "nearest_O's_metals": "In at 2.18 Å (6 O), In at 2.31 Å (6 O), In at 2.35 Å (5 O)", "Bader_charge_e": 0.57}], "H's_wavenumbers_cm⁻¹": [3731, 858, 636], "film's_change": {"furthest_move": "In by 0.91 Å", "move_over_0.5_Å": "2 In and 1 O", "bonds_broken": "2 In–O", "bonds_made": "4 In–O"}, "atoms_within_3.5_Å_xyz": "H 0.00 0.00 0.00; O 0.85 -0.01 0.45; O 0.34 0.75 -2.27; O -0.62 2.55 0.22; In 2.15 0.77 -1.34; In 0.83 2.04 1.52; In 1.76 -1.99 0.45; O -0.88 1.11 2.71; O 0.20 -3.08 -0.67; In -0.95 2.35 -1.90; O 2.49 -1.33 -1.54; O 0.23 -2.53 2.09; In -2.08 -0.63 2.49; O 2.50 2.27 0.01", "formation_energy_eV": {"r²SCAN": -1.42, "HSE06": -1.35, "DD-PBE0": -1.07, "HISS": -1.16, "HSE06, relaxed": -1.31}, "notes": ["Here or in a minimum beside it the film itself has relaxed for good, for which 0.08 eV, from the search, was added to every method's energy."]}], "lowest_H⁻_at_charge_−1,_from_150_starts": [{"hydrogen_is": "H on metal", "hydrogen": [{"nearest_O_Å": 2.53, "its_metals": "In at 1.72 Å (5 O)", "Bader_charge_e": -0.31}], "H's_wavenumbers_cm⁻¹": [1756, 629, 417], "film's_change": {"furthest_move": "In by 0.43 Å", "bonds_broken": "1 In–O", "bonds_made": "1 In–O"}, "atoms_within_3.5_Å_xyz": "H 0.00 0.00 0.00; In -0.27 -1.69 -0.24; O 1.39 2.07 -0.42; O -2.11 -1.19 -1.43; O 1.39 -2.04 1.35; O 1.22 -1.74 -2.27; In -1.70 0.53 -2.56; O 1.31 1.03 2.64; O -1.85 2.16 -1.33; O 0.22 0.90 -3.26; O -1.55 -2.78 1.25; O 3.43 0.06 0.31; In 2.60 -0.54 2.28", "formation_energy_eV": {"r²SCAN": 0.95, "HSE06": 0.85, "DD-PBE0": 0.57, "HISS": 0.48, "HSE06, relaxed": 0.77}}, {"hydrogen_is": "H on metal", "hydrogen": [{"nearest_O_Å": 2.523, "its_metals": "In at 1.75 Å (4 O), In at 2.26 Å (5 O)", "Bader_charge_e": -0.39}], "H's_wavenumbers_cm⁻¹": [1699, 626, 534], "film's_change": {"furthest_move": "O by 1.50 Å", "move_over_0.5_Å": "7 O and 3 In", "bonds_broken": "6 In–O", "bonds_made": "5 In–O"}, "atoms_within_3.5_Å_xyz": "H 0.00 0.00 0.00; In -0.75 1.52 0.45; In -0.56 -2.17 0.34; O 1.56 -1.94 -0.39; O 0.04 -1.37 2.14; O -2.28 1.33 -1.04; O -1.92 -1.96 -1.15; O 2.55 0.87 -1.49; In 3.03 -0.58 0.04; O 0.55 3.03 -0.29; O -0.97 1.46 2.61; O -2.90 -0.34 1.38; O -0.36 -0.19 -3.26; O 2.98 1.10 1.28; In -3.35 -0.55 -0.80", "formation_energy_eV": {"r²SCAN": 1.38, "HSE06": 1.03, "DD-PBE0": 0.77, "HISS": 0.33, "HSE06, relaxed": 0.98}, "notes": ["Here or in a minimum beside it the film itself has relaxed for good, for which 0.08 eV, from the search, was added to every method's energy."]}], "level_(+1/−1)_with_H⁻_alone_at_−1,_from_the_conduction_edge_eV": {"r²SCAN": 1.29, "HSE06": 1.17, "DD-PBE0": 0.89, "HISS": 0.76, "HSE06, relaxed": 1.11}, "methods_agree_on_its_sign": true, "lowest_hydroxyls_beside_two_trapped_electrons_at_charge_−1,_from_331_starts": [{"hydrogen_is": "a hydroxyl", "hydrogen": [{"nearest_O_Å": 0.987, "next_O_Å": 1.76, "between_those_O_Å": 2.74, "nearest_O's_metals": "In at 2.17 Å (6 O), In at 2.26 Å (5 O)", "Bader_charge_e": 0.61}], "trapped_electrons": {"of_the_highest_filled_level": "In with 4 O has 24% (and gains 0.64 e), In with 5 O has 11% (and gains 0.29 e)", "closest_of_those_metals": "In–In at 2.86 Å, against 3.06 in the perfect film"}, "H's_wavenumbers_cm⁻¹": [3300, 1140, 789], "film's_change": {"furthest_move": "O by 3.04 Å", "move_over_0.5_Å": "2 O and 1 In", "bonds_broken": "4 In–O", "bonds_made": "2 In–O"}, "atoms_within_3.5_Å_xyz": "H 0.00 0.00 0.00; O -0.75 -0.54 0.35; O 1.06 1.17 -0.80; O 1.31 0.22 2.23; In -0.57 -2.51 -0.53; In -0.73 -0.11 2.57; In -0.03 2.86 -0.30; O 1.02 -2.82 0.95; O 3.18 -0.82 0.00; O -2.08 2.63 -0.06; In 3.09 1.33 -0.47; In -1.96 -0.11 -2.80; O -2.30 -1.90 -1.68; In 2.45 -1.48 2.00", "formation_energy_eV": {"r²SCAN": 0.02, "HSE06": -0.1, "DD-PBE0": -0.36, "HISS": -0.27, "HSE06, relaxed": -0.18}, "notes": ["Here, in r²SCAN and HSE06, the highest filled level lies over the conduction edge or within 0.3 eV of it, so in a larger cell the band may take its electrons.", "The film doesn't go back once this form is undone, but in r²SCAN stays 0.94 eV over where it began, which could hide a gain of its own."]}, {"hydrogen_is": "a hydroxyl", "hydrogen": [{"nearest_O_Å": 0.971, "next_O_Å": 2.2, "between_those_O_Å": 3.08, "nearest_O's_metals": "In at 2.20 Å (6 O), In at 2.27 Å (5 O)", "Bader_charge_e": 0.57}], "trapped_electrons": {"of_the_highest_filled_level": "In with 3 O has 24% (and gains 0.70 e), In with 4 O has 11% (and gains 0.33 e)", "closest_of_those_metals": "In–In at 2.90 Å, against 3.37 in the perfect film"}, "H's_wavenumbers_cm⁻¹": [3649, 886, 713], "film's_change": {"furthest_move": "O by 1.35 Å", "move_over_0.5_Å": "3 O and 3 In", "bonds_broken": "5 In–O", "bonds_made": "3 In–O"}, "atoms_within_3.5_Å_xyz": "H 0.00 0.00 0.00; O 0.26 -0.28 0.89; O 0.52 0.92 -1.93; In 1.75 -1.87 0.61; In 0.80 1.62 2.00; O -0.37 2.63 0.62; In 2.38 1.32 -1.04; O 0.21 -2.93 -0.52; O 2.51 -1.03 -1.30; In -0.70 2.55 -1.54; O 2.68 1.56 1.03; In -1.97 -0.52 2.57; O -0.97 1.22 3.12", "formation_energy_eV": {"r²SCAN": 0.11, "HSE06": -0.1, "DD-PBE0": -0.37, "HISS": -0.43, "HSE06, relaxed": -0.15}, "notes": ["Here, in r²SCAN, the highest filled level lies over the conduction edge or within 0.3 eV of it, so in a larger cell the band may take its electrons.", "The film doesn't go back once this form is undone, but in r²SCAN stays 0.19 eV over where it began, which could hide a gain of its own."]}, {"hydrogen_is": "a hydroxyl", "hydrogen": [{"nearest_O_Å": 0.971, "next_O_Å": 2.14, "between_those_O_Å": 2.63, "nearest_O's_metals": "In at 2.26 Å (5 O), In at 2.30 Å (6 O), In at 2.39 Å (5 O)", "Bader_charge_e": 0.57}], "trapped_electrons": {"of_the_highest_filled_level": "In with 3 O has 21% (and gains 0.72 e), In with 5 O has 13% (and gains 0.41 e)", "closest_of_those_metals": "In–In at 2.76 Å, against 3.73 in the perfect film"}, "H's_wavenumbers_cm⁻¹": [3653, 914, 708], "film's_change": {"furthest_move": "In by 3.79 Å", "move_over_0.5_Å": "8 In and 4 O", "bonds_broken": "18 In–O", "bonds_made": "13 In–O"}, "atoms_within_3.5_Å_xyz": "H 0.00 0.00 0.00; O 0.44 -0.81 -0.31; O 0.90 0.65 1.83; In -0.67 -0.60 2.45; In 1.75 0.34 -1.94; In 2.16 -0.94 1.22; In -1.16 -2.33 -0.79; O -2.31 -0.79 -1.35; O -1.53 2.41 -0.78; O -1.96 1.01 2.07; O -1.51 -2.33 1.49; O -0.14 0.93 -3.07; In -2.15 1.03 -2.28; In 1.87 2.70 -0.52; O 3.38 -0.09 -0.35; O 1.34 -1.50 -2.78", "formation_energy_eV": {"r²SCAN": 0.32, "HSE06": 0.02, "DD-PBE0": -0.25, "HISS": -0.38, "HSE06, relaxed": -0.02}, "notes": ["The film doesn't go back once this form is undone, but in r²SCAN stays 1.90 eV over where it began, which could hide a gain of its own."]}], "that_level_with_the_lower_of_H⁻_and_a_hydroxyl_beside_two_trapped_electrons_eV": {"r²SCAN": 0.82, "HSE06": 0.69, "DD-PBE0": 0.42, "HISS": 0.38, "HSE06, relaxed": 0.64}, "methods_agree_on_that_one's_sign": true, "note_on_it": "In r²SCAN and HSE06 it rests on a shallow trap, whose electrons the band may take in a larger cell.", "notes": ["The defect was undone at 56 minima of charge +1, and gains of up to 0.08 eV were added back at 20 of all 289."], "run_times": ["rough r²SCAN relaxations of a search, in our DFT code, 162 runs (156 to 157 atoms): 127 to 2,594 s each on 4 vCPUs (AMD EPYC, Intel Xeon).", "r²SCAN single points at the search's sites, with the search for lower states, in our DFT code, 4 runs (157 atoms): 119 to 184 s each on one H100.", "r²SCAN relaxation and single point, in our DFT code, 12 runs (156 to 157 atoms): 194 to 640 s each on 8 vCPUs (AMD EPYC, Intel Xeon).", "single points in HSE06, DD-PBE0, HISS, with the search for lower states, in our DFT code, 28 runs (156 to 157 atoms): 39 to 69 s each on one H100.", "HSE06 relaxation and single point, in our DFT code, 9 runs (156 to 157 atoms): 22 to 54 s each on one H100.", "single points in r²SCAN, HSE06, DD-PBE0, HISS, with the search for lower states, in our DFT code (156 atoms): 114 s on one H100.", "single points in HSE06, with the search for lower states, in our DFT code (156 atoms): 34 s on one H100.", "the whole cell's rough r²SCAN force constants, by finite differences, in our DFT code, 21 runs (157 atoms): 115 to 182 s each on one H100.", "r²SCAN saddle search and single point, in our DFT code, 19 runs (157 atoms): 266 to 932 s each on 8 vCPUs (AMD EPYC, Intel Xeon).", "HSE06 saddle search and single point, in our DFT code, 19 runs (157 atoms): 29 to 72 s each on one H100.", "the molecule H₂ in each method, in our DFT code (2 atoms): 312 s on 8 vCPUs (Intel Xeon).", "r²SCAN force constants by finite differences, in our DFT code, 7 runs (157 atoms): 236 to 974 s each on 8 vCPUs (AMD EPYC, Intel Xeon)."]}